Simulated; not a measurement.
{"series": "the reactions of one bond (at Ge131–O192, one of the stack's own Ge–O bonds) in a stack of GeO₂ on Ge(001), by the reagent", "what_changes": "the reagent", "about": "These values are gathered from the members' own records, and the series may have further members that aren't given here. A pair of members is compared in the methods that have both. The methods disagree on it if two put it in opposite orders, each by more than any stated margin, and it's otherwise too close to tell if one is within that margin. Signs are counted likewise. A percentage is null where the mean size is within the margin. Agreement between methods doesn't show that they're right.", "quantities": [{"quantity": "the barrier from the start, in eV", "methods_and_checks": ["Plane-wave PAW DFT, with waves that fade out about a cutoff of 510 eV and end at 561, the one k-point (¼, ¼, ¼) and 0.01 eV of Gaussian smearing. A learned potential proposed each route, and r²SCAN and HSE06 each relaxed its ends and its elastic band, unless a member's note says otherwise. The other hybrids are single points on HSE06's path, and the other functionals on r²SCAN's. Each member has its own lowest route, so the partner atoms can differ, as well as what the series changes. A route has a start and an end. Each is this route's own local minimum, with the reactants or the products side by side, and their lowest form can lie well under it. Against 10 measured activation energies of H₂'s reaction with dangling bonds and of the H's loss, with zero-point terms, HSE06 was 0.35 eV off on average (16% of their size). That missed our marks, but beat predicting no change between like cases. The others' mean misses were: HISS 0.36 eV (17%), r²SCAN 0.39 eV (18%). At the Si and Ge of a channel, its barriers counted from H₂ in the gas were on average 0.33 eV too low (21%), and its energies to free an H atom 0.48 eV too high (18%). Some of the measured barriers count from H₂ dissolved in the oxide, which could move that first error by 0.1 eV (6%) either way. Those are all in Si, SiGe, SiC or SiO₂, and no other material's, passivant's or step's energy was checked."], "members": [{"member": "HF", "note": "The step is Ge–O + HF → Ge–F + H–O. In HSE06 and r²SCAN an atom over 5 Å away moves by over 0.4 Å between the ends, so the energies may include a change in the stack itself. In r²SCAN the step between the relaxed ends differs from its name, as Ge131–O192 is bonded at both ends. In r²SCAN the path passes a well of at least 0.28 eV, so it is more than one step, and only one of its tops was climbed. In r²SCAN another route's start, with the reactants placed otherwise, lies 0.13 eV under this one's, so the barrier from there is that much higher. The two paths differ in whether Ge131–O192 changes, so some of the functionals' spread may come from that. An H lies between its bonds at only one of HSE06's and r²SCAN's tops. So r²SCAN's zero-point terms may not suit the hybrids' barriers, and neither the hybrids' rates nor an isotope ratio is given.", "HSE06": 0.59, "HISS": 0.6, "r²SCAN": 0.46, "r²SCAN+rVV10": 0.44, "RPBE": 0.56}, {"member": "H₂", "note": "The step is Ge–O + H₂ → Ge–H + H–O. In HSE06 and r²SCAN an atom over 5 Å away moves by over 0.4 Å between the ends, so the energies may include a change in the stack itself.", "HSE06": 1.53, "HISS": 1.66, "r²SCAN": 1.52, "r²SCAN+rVV10": 1.52, "RPBE": 1.58}], "agreement": {"margin": 0.05, "all methods": {"on_each_member's_sign": {"agree": 2, "disagree": 0}, "on_each_pair's_order": {"agree": 1, "disagree": 0}}, "HISS against HSE06": {"on_each_member's_sign": {"agree": 2, "disagree": 0}, "on_each_pair's_order": {"agree": 1, "disagree": 0}, "mean_difference": 0.07, "mean_absolute_difference_as_percent_of_the_mean_size": 6.6, "mean_absolute_difference_in_changes_between_members_as_percent_of_their_mean_size": 12.8}, "r²SCAN against HSE06": {"on_each_member's_sign": {"agree": 2, "disagree": 0}, "on_each_pair's_order": {"agree": 1, "disagree": 0}, "mean_difference": -0.07, "mean_absolute_difference_as_percent_of_the_mean_size": 6.6, "mean_absolute_difference_in_changes_between_members_as_percent_of_their_mean_size": 12.8}, "r²SCAN+rVV10 against HSE06": {"on_each_member's_sign": {"agree": 2, "disagree": 0}, "on_each_pair's_order": {"agree": 1, "disagree": 0}, "mean_difference": -0.08, "mean_absolute_difference_as_percent_of_the_mean_size": 7.5, "mean_absolute_difference_in_changes_between_members_as_percent_of_their_mean_size": 14.9}, "RPBE against HSE06": {"on_each_member's_sign": {"agree": 2, "disagree": 0}, "on_each_pair's_order": {"agree": 1, "disagree": 0}, "mean_difference": 0.01, "mean_absolute_difference_as_percent_of_the_mean_size": 3.8, "mean_absolute_difference_in_changes_between_members_as_percent_of_their_mean_size": 8.5}}}, {"quantity": "the reverse barrier, in eV", "methods_and_checks": ["Plane-wave PAW DFT, with waves that fade out about a cutoff of 510 eV and end at 561, the one k-point (¼, ¼, ¼) and 0.01 eV of Gaussian smearing. A learned potential proposed each route, and r²SCAN and HSE06 each relaxed its ends and its elastic band, unless a member's note says otherwise. The other hybrids are single points on HSE06's path, and the other functionals on r²SCAN's. Each member has its own lowest route, so the partner atoms can differ, as well as what the series changes. A route has a start and an end. Each is this route's own local minimum, with the reactants or the products side by side, and their lowest form can lie well under it. Against 10 measured activation energies of H₂'s reaction with dangling bonds and of the H's loss, with zero-point terms, HSE06 was 0.35 eV off on average (16% of their size). That missed our marks, but beat predicting no change between like cases. The others' mean misses were: HISS 0.36 eV (17%), r²SCAN 0.39 eV (18%). At the Si and Ge of a channel, its barriers counted from H₂ in the gas were on average 0.33 eV too low (21%), and its energies to free an H atom 0.48 eV too high (18%). Some of the measured barriers count from H₂ dissolved in the oxide, which could move that first error by 0.1 eV (6%) either way. Those are all in Si, SiGe, SiC or SiO₂, and no other material's, passivant's or step's energy was checked."], "members": [{"member": "HF", "note": "The step is Ge–O + HF → Ge–F + H–O. In HSE06 and r²SCAN an atom over 5 Å away moves by over 0.4 Å between the ends, so the energies may include a change in the stack itself. In r²SCAN the step between the relaxed ends differs from its name, as Ge131–O192 is bonded at both ends. In r²SCAN the path passes a well of at least 0.28 eV, so it is more than one step, and only one of its tops was climbed. In r²SCAN another route's start, with the reactants placed otherwise, lies 0.13 eV under this one's, so the barrier from there is that much higher. The two paths differ in whether Ge131–O192 changes, so some of the functionals' spread may come from that. An H lies between its bonds at only one of HSE06's and r²SCAN's tops. So r²SCAN's zero-point terms may not suit the hybrids' barriers, and neither the hybrids' rates nor an isotope ratio is given.", "HSE06": 0.62, "HISS": 0.72, "r²SCAN": 0.56, "r²SCAN+rVV10": 0.55, "RPBE": 0.42}, {"member": "H₂", "note": "The step is Ge–O + H₂ → Ge–H + H–O. In HSE06 and r²SCAN an atom over 5 Å away moves by over 0.4 Å between the ends, so the energies may include a change in the stack itself.", "HSE06": 1.81, "HISS": 1.97, "r²SCAN": 1.71, "r²SCAN+rVV10": 1.68, "RPBE": 1.86}], "agreement": {"margin": 0.05, "all methods": {"on_each_member's_sign": {"agree": 2, "disagree": 0}, "on_each_pair's_order": {"agree": 1, "disagree": 0}}, "HISS against HSE06": {"on_each_member's_sign": {"agree": 2, "disagree": 0}, "on_each_pair's_order": {"agree": 1, "disagree": 0}, "mean_difference": 0.13, "mean_absolute_difference_as_percent_of_the_mean_size": 10.7, "mean_absolute_difference_in_changes_between_members_as_percent_of_their_mean_size": 5.0}, "r²SCAN against HSE06": {"on_each_member's_sign": {"agree": 2, "disagree": 0}, "on_each_pair's_order": {"agree": 1, "disagree": 0}, "mean_difference": -0.08, "mean_absolute_difference_as_percent_of_the_mean_size": 6.6, "mean_absolute_difference_in_changes_between_members_as_percent_of_their_mean_size": 3.4}, "r²SCAN+rVV10 against HSE06": {"on_each_member's_sign": {"agree": 2, "disagree": 0}, "on_each_pair's_order": {"agree": 1, "disagree": 0}, "mean_difference": -0.1, "mean_absolute_difference_as_percent_of_the_mean_size": 8.2, "mean_absolute_difference_in_changes_between_members_as_percent_of_their_mean_size": 5.0}, "RPBE against HSE06": {"on_each_member's_sign": {"agree": 2, "disagree": 0}, "on_each_pair's_order": {"agree": 1, "disagree": 0}, "mean_difference": -0.075, "mean_absolute_difference_as_percent_of_the_mean_size": 10.3, "mean_absolute_difference_in_changes_between_members_as_percent_of_their_mean_size": 21.0}}}, {"quantity": "the reaction energy, in eV", "methods_and_checks": ["Plane-wave PAW DFT, with waves that fade out about a cutoff of 510 eV and end at 561, the one k-point (¼, ¼, ¼) and 0.01 eV of Gaussian smearing. A learned potential proposed each route, and r²SCAN and HSE06 each relaxed its ends and its elastic band, unless a member's note says otherwise. The other hybrids are single points on HSE06's path, and the other functionals on r²SCAN's. Each member has its own lowest route, so the partner atoms can differ, as well as what the series changes. A route has a start and an end. Each is this route's own local minimum, with the reactants or the products side by side, and their lowest form can lie well under it. Against 10 measured activation energies of H₂'s reaction with dangling bonds and of the H's loss, with zero-point terms, HSE06 was 0.35 eV off on average (16% of their size). That missed our marks, but beat predicting no change between like cases. The others' mean misses were: HISS 0.36 eV (17%), r²SCAN 0.39 eV (18%). At the Si and Ge of a channel, its barriers counted from H₂ in the gas were on average 0.33 eV too low (21%), and its energies to free an H atom 0.48 eV too high (18%). Some of the measured barriers count from H₂ dissolved in the oxide, which could move that first error by 0.1 eV (6%) either way. Those are all in Si, SiGe, SiC or SiO₂, and no other material's, passivant's or step's energy was checked."], "members": [{"member": "HF", "note": "The step is Ge–O + HF → Ge–F + H–O. In HSE06 and r²SCAN an atom over 5 Å away moves by over 0.4 Å between the ends, so the energies may include a change in the stack itself. In r²SCAN the step between the relaxed ends differs from its name, as Ge131–O192 is bonded at both ends. In r²SCAN the path passes a well of at least 0.28 eV, so it is more than one step, and only one of its tops was climbed. In r²SCAN another route's start, with the reactants placed otherwise, lies 0.13 eV under this one's, so the barrier from there is that much higher. The two paths differ in whether Ge131–O192 changes, so some of the functionals' spread may come from that. An H lies between its bonds at only one of HSE06's and r²SCAN's tops. So r²SCAN's zero-point terms may not suit the hybrids' barriers, and neither the hybrids' rates nor an isotope ratio is given.", "HSE06": -0.04, "HISS": -0.12, "r²SCAN": -0.1, "r²SCAN+rVV10": -0.11, "RPBE": 0.15}, {"member": "H₂", "note": "The step is Ge–O + H₂ → Ge–H + H–O. In HSE06 and r²SCAN an atom over 5 Å away moves by over 0.4 Å between the ends, so the energies may include a change in the stack itself.", "HSE06": -0.28, "HISS": -0.3, "r²SCAN": -0.18, "r²SCAN+rVV10": -0.16, "RPBE": -0.28}], "agreement": {"margin": 0.05, "all methods": {"on_each_member's_sign": {"agree": 1, "disagree": 1}, "on_each_pair's_order": {"agree": 0, "disagree": 0, "too_close_to_tell": 1}}, "HISS against HSE06": {"on_each_member's_sign": {"agree": 1, "disagree": 0, "too_close_to_tell": 1}, "on_each_pair's_order": {"agree": 1, "disagree": 0}, "mean_difference": -0.05, "mean_absolute_difference_as_percent_of_the_mean_size": 31.2, "mean_absolute_difference_in_changes_between_members_as_percent_of_their_mean_size": 25.0}, "r²SCAN against HSE06": {"on_each_member's_sign": {"agree": 1, "disagree": 0, "too_close_to_tell": 1}, "on_each_pair's_order": {"agree": 1, "disagree": 0}, "mean_difference": 0.02, "mean_absolute_difference_as_percent_of_the_mean_size": 50.0, "mean_absolute_difference_in_changes_between_members_as_percent_of_their_mean_size": 66.7}, "r²SCAN+rVV10 against HSE06": {"on_each_member's_sign": {"agree": 1, "disagree": 0, "too_close_to_tell": 1}, "on_each_pair's_order": {"agree": 0, "disagree": 0, "too_close_to_tell": 1}, "mean_difference": 0.025, "mean_absolute_difference_as_percent_of_the_mean_size": 59.4, "mean_absolute_difference_in_changes_between_members_as_percent_of_their_mean_size": 79.2}, "RPBE against HSE06": {"on_each_member's_sign": {"agree": 1, "disagree": 0, "too_close_to_tell": 1}, "on_each_pair's_order": {"agree": 1, "disagree": 0}, "mean_difference": 0.095, "mean_absolute_difference_as_percent_of_the_mean_size": 59.4, "mean_absolute_difference_in_changes_between_members_as_percent_of_their_mean_size": 79.2}}}, {"quantity": "the top's height over the separated reactants, with the site neutral, any molecule in the gas and any carrier at the band edge of Ge, in eV", "methods_and_checks": ["Plane-wave PAW DFT, with waves that fade out about a cutoff of 510 eV and end at 561, the one k-point (¼, ¼, ¼) and 0.01 eV of Gaussian smearing. A learned potential proposed each route, and r²SCAN and HSE06 each relaxed its ends and its elastic band, unless a member's note says otherwise. The other hybrids are single points on HSE06's path, and the other functionals on r²SCAN's. Each member has its own lowest route, so the partner atoms can differ, as well as what the series changes. A route has a start and an end. Each is this route's own local minimum, with the reactants or the products side by side, and their lowest form can lie well under it. Against 10 measured activation energies of H₂'s reaction with dangling bonds and of the H's loss, with zero-point terms, HSE06 was 0.35 eV off on average (16% of their size). That missed our marks, but beat predicting no change between like cases. The others' mean misses were: HISS 0.36 eV (17%), r²SCAN 0.39 eV (18%). At the Si and Ge of a channel, its barriers counted from H₂ in the gas were on average 0.33 eV too low (21%), and its energies to free an H atom 0.48 eV too high (18%). Some of the measured barriers count from H₂ dissolved in the oxide, which could move that first error by 0.1 eV (6%) either way. Those are all in Si, SiGe, SiC or SiO₂, and no other material's, passivant's or step's energy was checked."], "members": [{"member": "HF", "note": "The step is Ge–O + HF → Ge–F + H–O. In HSE06 and r²SCAN an atom over 5 Å away moves by over 0.4 Å between the ends, so the energies may include a change in the stack itself. In r²SCAN the step between the relaxed ends differs from its name, as Ge131–O192 is bonded at both ends. In r²SCAN the path passes a well of at least 0.28 eV, so it is more than one step, and only one of its tops was climbed. In r²SCAN another route's start, with the reactants placed otherwise, lies 0.13 eV under this one's, so the barrier from there is that much higher. The two paths differ in whether Ge131–O192 changes, so some of the functionals' spread may come from that. An H lies between its bonds at only one of HSE06's and r²SCAN's tops. So r²SCAN's zero-point terms may not suit the hybrids' barriers, and neither the hybrids' rates nor an isotope ratio is given.", "HSE06": 0.51, "HISS": 0.49, "r²SCAN": 0.2, "r²SCAN+rVV10": 0.02, "RPBE": 0.77}, {"member": "H₂", "note": "The step is Ge–O + H₂ → Ge–H + H–O. In HSE06 and r²SCAN an atom over 5 Å away moves by over 0.4 Å between the ends, so the energies may include a change in the stack itself.", "HSE06": 1.71, "HISS": 1.81, "r²SCAN": 1.63, "r²SCAN+rVV10": 1.53, "RPBE": 1.95}], "agreement": {"margin": 0.05, "all methods": {"on_each_member's_sign": {"agree": 1, "disagree": 0, "too_close_to_tell": 1}, "on_each_pair's_order": {"agree": 1, "disagree": 0}}, "HISS against HSE06": {"on_each_member's_sign": {"agree": 2, "disagree": 0}, "on_each_pair's_order": {"agree": 1, "disagree": 0}, "mean_difference": 0.04, "mean_absolute_difference_as_percent_of_the_mean_size": 5.4, "mean_absolute_difference_in_changes_between_members_as_percent_of_their_mean_size": 10.0}, "r²SCAN against HSE06": {"on_each_member's_sign": {"agree": 2, "disagree": 0}, "on_each_pair's_order": {"agree": 1, "disagree": 0}, "mean_difference": -0.195, "mean_absolute_difference_as_percent_of_the_mean_size": 17.6, "mean_absolute_difference_in_changes_between_members_as_percent_of_their_mean_size": 19.2}, "r²SCAN+rVV10 against HSE06": {"on_each_member's_sign": {"agree": 1, "disagree": 0, "too_close_to_tell": 1}, "on_each_pair's_order": {"agree": 1, "disagree": 0}, "mean_difference": -0.335, "mean_absolute_difference_as_percent_of_the_mean_size": 30.2, "mean_absolute_difference_in_changes_between_members_as_percent_of_their_mean_size": 25.8}, "RPBE against HSE06": {"on_each_member's_sign": {"agree": 2, "disagree": 0}, "on_each_pair's_order": {"agree": 1, "disagree": 0}, "mean_difference": 0.25, "mean_absolute_difference_as_percent_of_the_mean_size": 22.5, "mean_absolute_difference_in_changes_between_members_as_percent_of_their_mean_size": 1.7}}}]}